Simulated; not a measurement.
{"formula": "SmAlO3", "space_group": "Pnma", "property": "electronic permittivity and Born charges", "method": {"name": "HSE06 perturbation theory, with the ions held, on the structure from r²SCAN", "program": "our DFT code", "known_error": "In our tests of HSE06 on 19 crystals without moments, the electronic permittivity was typically 2% from the measured one, and at worst 35% too low, but no tested crystal had 4f in the core."}, "notes": ["The indices and the reflectance, at normal incidence, hold well below the gap and above the vibrations, and the polarisability is by Clausius and Mossotti's relation. A single permittivity is a mean over directions, and the single index and the reflectance follow from the mean electronic permittivity. The principal indices are listed lowest first, and the birefringence is their spread.", "Tensors have x along a and y in the plane of a and b, and a Born tensor is that of the atom at its site's listed position, with a row for each direction of the field. An element's sites are numbered in the structure's order.", "The structure's stability wasn't tested in HSE06.", "The remaining notes are on the crystal's structure and ground state.", "Sm is calculated as trivalent, with its 4f electrons held in the core, so their moment and levels are left out. Its PAW file is pslibrary's, regenerated with an added f projector that was set by agreement with VASP.", "Sm's empty 4f level may really lie below the conduction band, and narrow the gap.", "The gap in r²SCAN is usually too narrow, unless a real 4f level lies inside it."], "caution": "Some of these results are doubtful; see the notes after them.", "values": {"electronic_permittivity": 3.94, "refractive_index": 1.98, "principal_refractive_indices": [1.968, 1.985, 2.002], "birefringence": 0.034, "reflectance_below_the_gap": 0.109, "electronic_polarisability_Å3_per_formula_unit": 6.17, "electronic_permittivity_tensor": [[3.94, 0, 0], [0, 3.87, 0], [0, 0, 4.01]], "born_charges_e": [{"site": "Sm", "mean": 4.07, "tensor": [[4.06, 0, 0], [0, 3.91, 0], [0.15, 0, 4.23]]}, {"site": "Al", "mean": 2.97, "tensor": [[2.93, -0.07, 0.15], [0.01, 2.99, 0.22], [-0.02, -0.1, 2.99]]}, {"site": "O1", "mean": -2.34, "tensor": [[-2.21, 0, -0.1], [0, -2.39, 0], [-0.2, 0, -2.42]]}, {"site": "O2", "mean": -2.35, "tensor": [[-2.39, 0.02, 0.03], [0.05, -2.26, -0.06], [0.02, -0.09, -2.39]]}]}, "structure": {"cell": {"a": 5.291, "b": 7.47, "c": 5.283}, "sites": [["Sm", "4c", 0.0292, 0.25, 0.4927], ["Al", "4a", 0, 0, 0], ["O", "4c", 0.4896, 0.25, 0.568], ["O", "8d", 0.2229, 0.5364, 0.7237]], "relaxed_in": "r²SCAN", "starting_structure": "a measured one from the Crystallography Open Database"}, "ground_state": {"method": "r²SCAN", "program": "our DFT code", "energy_above_hull_meV_per_atom": 0, "magnetic_order_without_4f_moments": "none"}, "notes_on_the_results": {"notes": ["The field's k-mesh was a little too coarse. So HSE06's response is corrected by two thirds of the change that r²SCAN shows from that mesh to a converged one, since HSE06's electronic permittivity changed by about that share in our tests. Uncorrected, the mean electronic permittivity is 3.93."]}, "run_times": {"this_property": ["Our DFT code, HSE06 single point (20 atoms, 18 k-points): 37 s on 16 vCPUs (Intel Xeon).", "Our DFT code, HSE06 DFPT permittivity and Born charges with their ground state (20 atoms, 18 k-points): 3.6 min on 16 vCPUs (AMD EPYC).", "Our DFT code, r²SCAN DFPT permittivity and Born charges with their ground state, 2 runs (20 atoms): 28 s (18 k-points) and 36 s (54 k-points) on 16 vCPUs (AMD EPYC).", "Together these used 85 vCPU-minutes."]}}